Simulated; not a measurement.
{"formula": "CeCu3Cr4O12", "space_group": "Im-3", "property": "a calculation that gave no result", "of": {"calculation": "magnetocrystalline anisotropy", "settings": {"functional": "r2SCAN", "self-consistent": false}}, "method": {"name": "magnetocrystalline anisotropy, for the crystal as relaxed in r²SCAN+U (U = 1 eV on Ce and 1 eV on Cr)", "program": "dft"}, "notes": ["The remaining notes are on the crystal's structure and ground state.", "r²SCAN binds monovalent Cu in oxides too weakly against divalent Cu and the metal, by about 0.1 eV for each Cu atom in our test against measurement. So it makes Cu₂O unstable against CuO and Cu, though the real one is stable.", "r²SCAN+U can choose the wrong magnetic order, or give one to a crystal that really has none."], "caution": "The crystal's structure or ground state is in some doubt; see the notes after the results.", "structure": {"cell": {"a": 7.302}, "sites": [["Ce", "2a", 0, 0, 0], ["Cu", "6b", 0, 0.5, 0.5], ["Cr", "8c", 0.25, 0.25, 0.25], ["O", "24g", 0, 0.1713, 0.3033]], "relaxed_in": "r²SCAN+U (U = 1 eV on Ce and 1 eV on Cr)", "starting_structure": "a calculated one from the Open Quantum Materials Database"}, "ground_state": {"method": "r²SCAN+U", "program": "dft", "energy_above_hull_meV_per_atom": 1, "magnetic_order": "ferrimagnetic", "kind_of_order_is_decided_in_this_method": false}, "notes_on_the_results": {"notes": ["The anisotropy is not settled, since the spins' response to spin–orbit coupling comes out unstable. An unstable response may be the method's fault, or the calculated collinear order may be no minimum.", "The remaining notes are on the crystal's structure and ground state.", "The magnetic order is undecided, since the lowest states are too close to rank with confidence.", "In its magnetic order, a distortion strains the crystal by up to 0.5% and shifts atoms by up to 0.03 Å, which is averaged out in the structure that is given.", "The crystal comes out as a metal with its U, which suits insulators: a U favours moments, and an order of charges or orbitals that would open a gap can be missed."]}, "run_times": {"this_calculation": ["r²SCAN single point with force-theorem magnetic anisotropy, stopped by an error, 3 runs (20 atoms, 192 k-points, spin-polarised): 63 s to 3.4 min each on 16 vCPUs (AMD EPYC), summing to 5.6 min."]}}